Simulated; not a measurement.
{"formula": "C8H14O10S2", "space_group": "P2_1", "property": "electric field gradients and quadrupole couplings", "method": {"name": "r²SCAN+rVV10", "program": "dft", "known_error": "In our tests on 74 crystals, 83 quadrupole couplings of various elements lay typically 10% from the measured ones, and within 25% four times in five, though small ones can be far off."}, "notes": ["The gradients are for atoms at rest. Vzz is the tensor's principal value of largest size. A coupling is the size of eQVzz/h, for the isotope's tabulated quadrupole moment Q (Stone, IAEA, INDC(NDS)-0833, 2021). A site's number counts its element's sites in the structure's order.", "Our tests had no ²H. Where water or a CH₃, NH₃ or NH₄ group turns, a measured coupling is an average, and can be far smaller.", "The remaining notes are on the crystal's structure and ground state.", "In a crystal of molecules, the gap in r²SCAN+rVV10 was typically 35 to 45% narrower than by G₀W₀ in our tests."], "caution": "Some of these results are doubtful; see the notes after them.", "values": {"sites": {"C1": {"Vzz_1e21_V_per_m2": 3.57, "asymmetry": 0.93}, "C2": {"Vzz_1e21_V_per_m2": 2.54, "asymmetry": 0.17}, "C3": {"Vzz_1e21_V_per_m2": 4.63, "asymmetry": 0.26}, "C4": {"Vzz_1e21_V_per_m2": 5.79, "asymmetry": 0.19}, "C5": {"Vzz_1e21_V_per_m2": 3.06, "asymmetry": 0.51}, "C6": {"Vzz_1e21_V_per_m2": 4.94, "asymmetry": 0.26}, "C7": {"Vzz_1e21_V_per_m2": 3.32, "asymmetry": 0.48}, "C8": {"Vzz_1e21_V_per_m2": 2.36, "asymmetry": 0.05}, "H1": {"Vzz_1e21_V_per_m2": 2.69, "asymmetry": 0.05, "isotope": "2H", "quadrupole_coupling_size_MHz": 0.186, "highest_NQR_line_MHz": 0.142}, "H2": {"Vzz_1e21_V_per_m2": 2.47, "asymmetry": 0.11, "isotope": "2H", "quadrupole_coupling_size_MHz": 0.17, "highest_NQR_line_MHz": 0.133}, "H3": {"Vzz_1e21_V_per_m2": 2.77, "asymmetry": 0.05, "isotope": "2H", "quadrupole_coupling_size_MHz": 0.191, "highest_NQR_line_MHz": 0.146}, "H4": {"Vzz_1e21_V_per_m2": 2.58, "asymmetry": 0.02, "isotope": "2H", "quadrupole_coupling_size_MHz": 0.178, "highest_NQR_line_MHz": 0.134}, "H5": {"Vzz_1e21_V_per_m2": 2.76, "asymmetry": 0.05, "isotope": "2H", "quadrupole_coupling_size_MHz": 0.191, "highest_NQR_line_MHz": 0.145}, "H6": {"Vzz_1e21_V_per_m2": 2.61, "asymmetry": 0.07, "isotope": "2H", "quadrupole_coupling_size_MHz": 0.181, "highest_NQR_line_MHz": 0.139}, "H7": {"Vzz_1e21_V_per_m2": 2.77, "asymmetry": 0.03, "isotope": "2H", "quadrupole_coupling_size_MHz": 0.191, "highest_NQR_line_MHz": 0.145}, "H8": {"Vzz_1e21_V_per_m2": 2.69, "asymmetry": 0.08, "isotope": "2H", "quadrupole_coupling_size_MHz": 0.186, "highest_NQR_line_MHz": 0.143}, "H9": {"Vzz_1e21_V_per_m2": 2.78, "asymmetry": 0.05, "isotope": "2H", "quadrupole_coupling_size_MHz": 0.192, "highest_NQR_line_MHz": 0.146}, "H10": {"Vzz_1e21_V_per_m2": 2.62, "asymmetry": 0.07, "isotope": "2H", "quadrupole_coupling_size_MHz": 0.181, "highest_NQR_line_MHz": 0.139}, "H11": {"Vzz_1e21_V_per_m2": 2.72, "asymmetry": 0.04, "isotope": "2H", "quadrupole_coupling_size_MHz": 0.188, "highest_NQR_line_MHz": 0.143}, "H12": {"Vzz_1e21_V_per_m2": 2.6, "asymmetry": 0.03, "isotope": "2H", "quadrupole_coupling_size_MHz": 0.179, "highest_NQR_line_MHz": 0.136}, "H13": {"Vzz_1e21_V_per_m2": 3.86, "asymmetry": 0.13, "isotope": "2H", "quadrupole_coupling_size_MHz": 0.267, "highest_NQR_line_MHz": 0.209}, "H14": {"Vzz_1e21_V_per_m2": 3.52, "asymmetry": 0.16, "isotope": "2H", "quadrupole_coupling_size_MHz": 0.243, "highest_NQR_line_MHz": 0.192}, "O1": {"Vzz_1e21_V_per_m2": -14.2, "asymmetry": 0.07, "Vzz_axis": "at 90° to its shortest bond (to C)", "isotope": "17O", "quadrupole_coupling_size_MHz": 8.76, "highest_NQR_line_MHz": 2.63}, "O2": {"Vzz_1e21_V_per_m2": 11.7, "asymmetry": 0.13, "Vzz_axis": "towards a neighbouring S", "isotope": "17O", "quadrupole_coupling_size_MHz": 7.26, "highest_NQR_line_MHz": 2.17}, "O3": {"Vzz_1e21_V_per_m2": 11.2, "asymmetry": 0.19, "Vzz_axis": "towards a neighbouring S", "isotope": "17O", "quadrupole_coupling_size_MHz": 6.92, "highest_NQR_line_MHz": 2.06}, "O4": {"Vzz_1e21_V_per_m2": 17.2, "asymmetry": 0.79, "Vzz_axis": "at 30° to its shortest bond (to C)", "isotope": "17O", "quadrupole_coupling_size_MHz": 10.7, "highest_NQR_line_MHz": 2.92}, "O5": {"Vzz_1e21_V_per_m2": 14.5, "asymmetry": 0.42, "Vzz_axis": "at 36° to its shortest bond (to C)", "isotope": "17O", "quadrupole_coupling_size_MHz": 8.98, "highest_NQR_line_MHz": 2.61}, "O6": {"Vzz_1e21_V_per_m2": 16.6, "asymmetry": 0.98, "isotope": "17O", "quadrupole_coupling_size_MHz": 10.3, "highest_NQR_line_MHz": 2.72}, "O7": {"Vzz_1e21_V_per_m2": 16.8, "asymmetry": 0.79, "Vzz_axis": "at 33° to its shortest bond (to C)", "isotope": "17O", "quadrupole_coupling_size_MHz": 10.4, "highest_NQR_line_MHz": 2.85}, "O8": {"Vzz_1e21_V_per_m2": -16.7, "asymmetry": 0.91, "Vzz_axis": "at 87° to the line to its nearest atom, an H", "isotope": "17O", "quadrupole_coupling_size_MHz": 10.3, "highest_NQR_line_MHz": 2.78}, "O9": {"Vzz_1e21_V_per_m2": 12.2, "asymmetry": 0.12, "Vzz_axis": "towards a neighbouring S", "isotope": "17O", "quadrupole_coupling_size_MHz": 7.55, "highest_NQR_line_MHz": 2.26}, "O10": {"Vzz_1e21_V_per_m2": 11.5, "asymmetry": 0.14, "Vzz_axis": "towards a neighbouring S", "isotope": "17O", "quadrupole_coupling_size_MHz": 7.14, "highest_NQR_line_MHz": 2.13}, "S1": {"Vzz_1e21_V_per_m2": 8.46, "asymmetry": 0.23, "isotope": "33S", "quadrupole_coupling_size_MHz": 14.2, "highest_NQR_line_MHz": 7.17}, "S2": {"Vzz_1e21_V_per_m2": 7.23, "asymmetry": 0.24, "isotope": "33S", "quadrupole_coupling_size_MHz": 12.1, "highest_NQR_line_MHz": 6.12}}}, "structure": {"cell": {"a": 10.111, "b": 5.165, "c": 11.933, "beta": 93.94}, "sites": [["C", "2a", 0.1245, 0, 0.065], ["C", "2a", 0.1378, 0.4143, 0.3643], ["C", "2a", 0.1603, 0.7751, 0.1431], ["C", "2a", 0.2612, 0.6488, 0.7926], ["C", "2a", 0.2776, 0.5627, 0.9137], ["C", "2a", 0.3019, 0.7916, 0.9937], ["C", "2a", 0.3035, 0.7156, 0.1177], ["C", "2a", 0.315, 0.9647, 0.5642], ["H", "2a", 0.0779, 0.2957, 0.4166], ["H", "2a", 0.0934, 0.6144, 0.1189], ["H", "2a", 0.1549, 0.3126, 0.2867], ["H", "2a", 0.1857, 0.4628, 0.931], ["H", "2a", 0.2314, 0.4693, 0.4084], ["H", "2a", 0.1724, 0.7661, 0.7769], ["H", "2a", 0.2212, 0.8618, 0.5659], ["H", "2a", 0.2599, 0.4797, 0.738], ["H", "2a", 0.3065, 0.1631, 0.5935], ["H", "2a", 0.3315, 0.5131, 0.1307], ["H", "2a", 0.3512, 0.9608, 0.4803], ["H", "2a", 0.3934, 0.8898, 0.9757], ["H", "2a", 0.4172, 0.7985, 0.2517], ["H", "2a", 0.4565, 0.4289, 0.8886], ["O", "2a", 0.0455, 0.1705, 0.0785], ["O", "2a", 0.0386, 0.8552, 0.428], ["O", "2a", 0.0705, 0.1365, 0.7377], ["O", "2a", 0.148, 0.8514, 0.2569], ["O", "2a", 0.1973, 0.9858, 0.9767], ["O", "2a", 0.3827, 0.3859, 0.934], ["O", "2a", 0.3761, 0.8117, 0.7716], ["O", "2a", 0.3916, 0.8827, 0.1807], ["O", "2a", 0.4473, 0.4619, 0.3337], ["O", "2a", 0.4465, 0.5425, 0.6155], ["S", "2a", 0.048, 0.6957, 0.3306], ["S", "2a", 0.4348, 0.8064, 0.6527]], "relaxed_in": "r²SCAN+rVV10", "starting_structure": "a measured one from the Crystallography Open Database"}, "ground_state": {"method": "r²SCAN+rVV10", "program": "dft", "energy_above_hull_meV_per_atom": 223, "magnetic_order": "none"}, "notes_on_the_results": {"notes": ["By Löwdin's projections, O4's p orbital along the axis of Vzz holds 1.30 electrons, and the two across it 1.76 each on average; O7's p orbital along the axis of Vzz holds 1.31 electrons, and the two across it 1.76 each on average; O8's p orbital along the axis of Vzz holds 1.90 electrons, and the two across it 1.49 each on average. These counts move charge from anions to cations, so they compare only between sites with like neighbours, and to about 0.03 electron. In our tests such counts followed large changes of a gradient, but not always those of about 10%.", "Where the asymmetry is near 1, Vzz's sign and axis say little."]}, "run_times": {"this_property": ["r²SCAN+rVV10 single point with electric field gradients (68 atoms, 72 k-points): 39 s on 16 vCPUs (Intel Xeon).", "r²SCAN+rVV10 single point (68 atoms, 72 k-points): 36 s on 16 vCPUs (AMD EPYC).", "Together these used 20 vCPU-minutes."]}}